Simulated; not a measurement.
{"formula": "In7Sn", "space_group": "Fm-3m", "property": "Bader charges", "method": {"name": "r²SCAN, with Bader's analysis of the density", "program": "our DFT code", "known_error": "In our tests on over 100 crystals, our DFT code's and VASP's mean charges of an element differed by 0.01 e in the median, and by about 0.3 e at most, in perchlorates, where our DFT code's match a calculation with all the electrons."}, "notes": ["A Bader charge is not an oxidation state: in a salt it's usually smaller, and in an alloy it also counts how the atoms share the space.", "Our own script averages the atoms' charges, and gives any maximum of the density on a bond between two like atoms of a non-metal or metalloid to those atoms.", "Electrons between the atoms, as in an electride, count as an atom's unless the density has a maximum there.", "The values leave out spin–orbit coupling.", "The remaining notes are on the crystal's structure and ground state.", "r²SCAN puts grey tin, the reference for Sn, about 0.1 eV per atom too far below white tin, the metal (against the real difference in Mehl et al., arXiv:2010.07168). So a metal's formation energy can be about 0.1 eV too high for each Sn atom, as our fit to measured intermetallics also finds, with a wide scatter. That changes its energy above the hull only where elemental Sn is a competing phase."], "values": {"mean_charges_e": {"In": 0.02, "Sn": -0.16}, "mean_basin_volumes_Å3": {"In": 26.0, "Sn": 28.6}}, "structure": {"cell": {"a": 9.443}, "sites": [["In", "4a", 0, 0, 0], ["In", "24d", 0, 0.25, 0.25], ["Sn", "4b", 0.5, 0.5, 0.5]], "relaxed_in": "r²SCAN", "starting_structure": "a calculated one from the Alexandria database"}, "ground_state": {"method": "r²SCAN", "program": "our DFT code", "energy_above_hull_meV_per_atom": 46, "magnetic_order": "none"}, "run_times": {"this_property": ["Our DFT code, r²SCAN single point with Bader charges (8 atoms, 432 k-points): 8 s on 4 vCPUs (AMD EPYC)."]}}